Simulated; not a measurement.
{"material": "HfO2 with Mg on 3.12% of the cation sites and compensating vacancies on 1.56% of the O sites, stress-free", "wanted": "its permittivity, stiffness and piezoelectric constants", "series": ["Fluorite oxides with 1 Mg on cation sites and 1 anion vacancy, in a cell of 32 formula units, stress-free: the host changes", "HfO2 with 1 X on cation sites and 1 anion vacancy, in a cell of 32 formula units, stress-free: the element X changes", "HfO2 with n Mg on cation sites and n anion vacancies, in a cell of 32 formula units, stress-free: the number n changes"], "method": "Plane-wave PAW DFT in our DFT code, at 0 K, in a neutral periodic cell of 32 formula units, Hf31MgO63, with a smooth cutoff centred at 570 eV (510 in HSE06). Structures were searched with the learned potential PET-MAD, and relaxed on the forces of r²SCAN+rVV10. The cations are in one fixed quasi-random arrangement. Vacancies and guest anions are on the lowest sites that a search of each stress-free phase found. The search for the tetragonal phase leans against forms in which Hf and Zr lose their eighth bond, so such a form can lie lower. The cell's edges are relaxed and its angles held, but for the monoclinic one. Values in r²SCAN, PBEsol, LDA and HSE06 are each relaxed again in that functional, on its own lattice. Gaps are between the last filled and the first empty level on four k-points that include Γ, after a search for lower electronic states. Optical permittivities and Born charges are by perturbation theory, on k-points that our DFT code refines. The ions' harmonic response, the stiffness and the Berry phases are by finite differences on the k-point (¼, ¼, ¼), and in HSE06 on those four points.", "definitions": "Permittivities are relative and at fixed strain, stiffnesses are at fixed field, and piezoelectric constants are the proper ones. All are those of one domain, with no part from moving walls, hopping defects or a change of phase. Axes 1, 2 and 3 are x, y and z, which lie along or near each cell's a, b and c. In the polar phase a is the long axis, and c points along the polarisation as counted from the fluorite structure. The tetragonal phase has a cell like the fluorite's, and its fourfold axis is that of its largest shift, which is usually a. d33f is along c, with the plane across it clamped. A mean is a third of the trace. The effective polar frequency is that at which one vibration with all the Born charges' strength would give the ions' part of the permittivity. The shifts are means along axis 3, for a field or a strain along it, and linearity is tested only there. Coordinations are Hoppe's effective ones.", "known_errors": ["Mean errors of r²SCAN+rVV10 against measurements at room temperature, with marks that were set beforehand: monoclinic and polar fluorites' static permittivity, 17% on 4 values (mark 25%); bulk yttria-stabilised zirconia's static permittivity, 21% on 4 values (mark 20%) and 44% on 1 change with doping, which misses; doped tetragonal and cubic films' static permittivity, 41% on 6 values (mark 25%), which misses; yttria-stabilised zirconia's optical permittivity, 9% on 1 value (mark 10%).", "For HfO2 and its alloys alone, the sizes were off by these amounts: static permittivity −31 to +145% (8 values).", "For ZrO2 and its alloys alone, the sizes were off by these amounts: static permittivity −11 to +27% (6 values); optical permittivity +9% (1 value).", "Laboratories differ by up to about half on these permittivities. Stiffnesses, piezoelectric constants, strained films and uncompensated vacancies weren't checked against measurements.", "Against denser k-meshes, in one or two doped cells, the semilocal permittivities, stiffnesses and e33 moved by 0.2% at most, and the shears' e by under 2%, but the one k-point splits tetragonal HfO2's two equal principal values by up to 6%.", "In 16 polar cells VASP, along our DFT code's patterns of shifts, differed on average by 2.9% in the ions' part of ε33, 3.7% in e33 and 0.6% in C33.", "In 3 doped hafnias, the standard deviation between two or three quasi-random arrangements was 0 to 2% in the monoclinic phase's mean static permittivity, 1 to 5% in the polar one's, 18 to 39% in the tetragonal one's and 7 to 43% in e33.", "In 5 doped zirconias, the standard deviation between two or three quasi-random arrangements was 0 to 1% in the monoclinic phase's mean static permittivity, 1 to 10% in the polar one's, 2 to 7% in the tetragonal one's and 3 to 32% in e33."], "doubts": ["Some of these results are doubtful; see the notes after them."], "phases": {"polar orthorhombic (Pca2₁)": {"mean_static_permittivity": {"r²SCAN+rVV10": 20.7, "r²SCAN": 21.4, "PBEsol": 22.0, "LDA": 20.9, "HSE06": 20.6}, "static_permittivity_11_22_33": {"r²SCAN+rVV10": [18.4, 22.1, 21.6], "r²SCAN": [18.9, 22.9, 22.3], "PBEsol": [19.6, 23.9, 22.6], "LDA": [18.7, 22.7, 21.3], "HSE06": [18.2, 21.9, 21.8]}, "mean_optical_permittivity": {"r²SCAN+rVV10": 4.66, "r²SCAN": 4.64, "PBEsol": 5.06, "LDA": 5.08, "HSE06": 4.35}, "e33_C_per_m2": {"r²SCAN+rVV10": -1.25, "r²SCAN": -1.15, "PBEsol": -1.2, "LDA": -1.33, "HSE06": -1.18}, "e31_C_per_m2": {"r²SCAN+rVV10": -1.43, "r²SCAN": -1.72, "PBEsol": -1.41, "LDA": -1.12, "HSE06": -1.76}, "e32_C_per_m2": {"r²SCAN+rVV10": -1.4, "r²SCAN": -1.42, "PBEsol": -1.36, "LDA": -1.32, "HSE06": -1.38}, "e15_C_per_m2": {"r²SCAN+rVV10": -0.23, "r²SCAN": -0.29, "PBEsol": -0.22, "LDA": -0.15, "HSE06": -0.31}, "e24_C_per_m2": {"r²SCAN+rVV10": 0.61, "r²SCAN": 0.59, "PBEsol": 0.65, "LDA": 0.69, "HSE06": 0.51}, "d33_pm_per_V": {"r²SCAN+rVV10": -1.8, "r²SCAN": -1.3, "PBEsol": -1.7, "LDA": -2.2, "HSE06": -1.4}, "d31_pm_per_V": {"r²SCAN+rVV10": -2.4, "r²SCAN": -3.6, "PBEsol": -2.5, "LDA": -1.2, "HSE06": -3.9}, "d32_pm_per_V": {"r²SCAN+rVV10": -2.0, "r²SCAN": -1.9, "PBEsol": -2.1, "LDA": -2.0, "HSE06": -1.7}, "d15_pm_per_V": {"r²SCAN+rVV10": -2.5, "r²SCAN": -3.5, "PBEsol": -2.7, "LDA": -1.7, "HSE06": -3.8}, "d24_pm_per_V": {"r²SCAN+rVV10": 6.6, "r²SCAN": 6.6, "PBEsol": 7.6, "LDA": 7.7, "HSE06": 5.5}, "d33f_pm_per_V": {"r²SCAN+rVV10": -3.11, "r²SCAN": -2.87, "PBEsol": -3.13, "LDA": -3.32, "HSE06": -2.92}, "C11_C22_C33_GPa": {"r²SCAN+rVV10": [392, 404, 403], "r²SCAN": [369, 401, 404], "PBEsol": [374, 385, 385], "LDA": [410, 404, 400], "HSE06": [361, 407, 408]}, "C23_C13_C12_GPa": {"r²SCAN+rVV10": [132, 116, 151], "r²SCAN": [130, 107, 139], "PBEsol": [128, 115, 145], "LDA": [138, 131, 164], "HSE06": [129, 102, 135]}, "C44_C55_C66_GPa": {"r²SCAN+rVV10": [92, 90, 130], "r²SCAN": [90, 84, 125], "PBEsol": [85, 83, 122], "LDA": [89, 92, 132], "HSE06": [92, 82, 124]}, "Hill_bulk_and_shear_moduli_GPa": {"r²SCAN+rVV10": [222, 114], "r²SCAN": [213, 111], "PBEsol": [213, 106], "LDA": [231, 113], "HSE06": [211, 111]}, "gap_eV": {"r²SCAN+rVV10": 4.19, "r²SCAN": 4.28, "PBEsol": 3.77, "LDA": 3.72, "HSE06": 5.42}, "lattice_constants_A": {"r²SCAN+rVV10": [5.223, 5.015, 5.055], "r²SCAN": [5.239, 5.028, 5.07], "PBEsol": [5.221, 5.015, 5.053], "LDA": [5.174, 4.975, 5.009], "HSE06": [5.238, 5.032, 5.072]}, "what_explains_them_in_r²SCAN+rVV10": {"volume_per_cation_site_A3": 33.1, "density_g_per_cm3": 10.293, "by_element": {"Mg": {"coordination": 5.6, "bond_A": 2.105, "bader_charge_e": 1.77, "mean_born_charge_e": 2.26, "shift_against_O_pm_per_MV_per_cm": 1.0, "shift_against_O_pm_per_percent_of_strain": -1.83}, "Hf": {"coordination": 6.7, "bond_A": 2.128, "bader_charge_e": 2.73, "mean_born_charge_e": 5.17, "shift_against_O_pm_per_MV_per_cm": 0.69, "shift_against_O_pm_per_percent_of_strain": -0.93}, "O": {"coordination": 3.4, "bond_A": 2.127, "bader_charge_e": -1.37, "mean_born_charge_e": -2.58}}, "largest_shear_stress_that_the_held_shape_leaves_GPa": 0.6, "anions'_mean_polar_shift_A": 0.274, "vacancies'_and_guest_anions'_sites": [{"what": "anion vacancy", "bonded_sites": ["Hf", "Hf", "Mg"], "nearest_dopant_A": 2.0}], "effective_polar_frequency_per_cm": 309, "ions'_part_of_the_permittivity_33": {"linear": 17.0, "between fields of ±1 MV/cm": 17.0}, "with_the_ions_clamped": {"e33_C_per_m2": 0.58, "C33_GPa": 448}, "ions'_part_of_e33_C_per_m2": {"linear": -1.84, "between strains of ±0.5%": -1.84}}}, "tetragonal (P4₂/nmc)": {"mean_static_permittivity": {"r²SCAN+rVV10": 68.8, "PBEsol": 68.4, "LDA": 58.6, "HSE06": 53.3}, "static_permittivity's_principal_values": {"r²SCAN+rVV10": [18.6, 72.5, 115.2], "PBEsol": [19.9, 74.5, 110.6], "LDA": [19.1, 78.2, 78.4], "HSE06": [19.2, 52.8, 88.0]}, "mean_optical_permittivity": {"r²SCAN+rVV10": 4.69, "PBEsol": 5.09, "LDA": 5.15, "HSE06": 4.38}, "gap_eV": {"r²SCAN+rVV10": 4.87, "PBEsol": 4.35, "LDA": 4.31, "HSE06": 6.0}, "lattice_constants_A": {"r²SCAN+rVV10": [5.162, 5.054, 5.052], "PBEsol": [5.157, 5.054, 5.051], "LDA": [5.088, 5.004, 5.003], "HSE06": [5.179, 5.072, 5.064]}, "share_of_Hf_and_Zr_with_eight_bonds_of_those_that_vacancies_allow": {"r²SCAN+rVV10": 0.77, "PBEsol": 0.77, "LDA": 1.0, "HSE06": 0.66}, "no_value": {"r²SCAN+rVV10": "It's unstable against some strain, so nothing that rests on its stiffness is given.", "r²SCAN": "It relaxed to a structure nearer to the polar phase. It ended 0.08 Å rms from the pure polar phase, with 0 atoms over 0.7 Å from its sites, and 5% of the way to the antipolar phase."}, "what_explains_them_in_r²SCAN+rVV10": {"volume_per_cation_site_A3": 32.95, "density_g_per_cm3": 10.339, "by_element": {"Mg": {"coordination": 4.8, "bond_A": 2.075, "bader_charge_e": 1.77, "mean_born_charge_e": 2.28, "shift_against_O_pm_per_MV_per_cm": 19.98}, "Hf": {"coordination": 6.6, "bond_A": 2.132, "bader_charge_e": 2.74, "mean_born_charge_e": 5.22, "shift_against_O_pm_per_MV_per_cm": 15.77}, "O": {"coordination": 3.3, "bond_A": 2.132, "bader_charge_e": -1.37, "mean_born_charge_e": -2.61}}, "largest_shear_stress_that_the_held_shape_leaves_GPa": 0.9, "anions'_mean_tetragonal_shift_along_a_b_c_A": [0.26, 0.01, 0.01], "vacancies'_and_guest_anions'_sites": [{"what": "anion vacancy", "bonded_sites": ["Hf", "Hf", "Hf", "Mg"], "nearest_dopant_A": 2.1}], "effective_polar_frequency_per_cm": 155, "ions'_part_of_the_permittivity_33": {"linear": 79.4, "between fields of ±1 MV/cm": 366.3}}}, "monoclinic (P2₁/c)": {"mean_static_permittivity": {"r²SCAN+rVV10": 17.0, "r²SCAN": 17.3, "PBEsol": 17.9, "LDA": 17.1, "HSE06": 16.7}, "static_permittivity's_principal_values": {"r²SCAN+rVV10": [14.1, 17.7, 19.1], "r²SCAN": [14.5, 18.1, 19.5], "PBEsol": [14.9, 18.6, 20.3], "LDA": [14.1, 17.8, 19.4], "HSE06": [14.2, 17.3, 18.6]}, "mean_optical_permittivity": {"r²SCAN+rVV10": 4.51, "r²SCAN": 4.48, "PBEsol": 4.87, "LDA": 4.9, "HSE06": 4.2}, "Hill_bulk_and_shear_moduli_GPa": {"r²SCAN+rVV10": [195, 100]}, "gap_eV": {"r²SCAN+rVV10": 4.43, "r²SCAN": 4.52, "PBEsol": 3.97, "LDA": 3.92, "HSE06": 5.66}, "lattice_constants_A": {"r²SCAN+rVV10": [5.263, 5.096, 5.173], "r²SCAN": [5.292, 5.118, 5.173], "PBEsol": [5.271, 5.102, 5.168], "LDA": [5.216, 5.053, 5.133], "HSE06": [5.298, 5.13, 5.168]}, "what_explains_them_in_r²SCAN+rVV10": {"angles_deg": [90.0, 90.0, 99.4], "volume_per_cation_site_A3": 34.22, "density_g_per_cm3": 9.955, "by_element": {"Mg": {"coordination": 5.8, "bond_A": 2.117, "bader_charge_e": 1.77, "mean_born_charge_e": 2.26, "shift_against_O_pm_per_MV_per_cm": 0.57}, "Hf": {"coordination": 6.7, "bond_A": 2.122, "bader_charge_e": 2.72, "mean_born_charge_e": 5.1, "shift_against_O_pm_per_MV_per_cm": 0.49}, "O": {"coordination": 3.4, "bond_A": 2.123, "bader_charge_e": -1.37, "mean_born_charge_e": -2.55}}, "largest_shear_stress_that_the_held_shape_leaves_GPa": 0.5, "vacancies'_and_guest_anions'_sites": [{"what": "anion vacancy", "bonded_sites": ["Hf", "Hf", "Mg"], "nearest_dopant_A": 2.1}], "effective_polar_frequency_per_cm": 346, "ions'_part_of_the_permittivity_33": {"linear": 13.1, "between fields of ±1 MV/cm": 13.1}}}}, "changes": {"from": "HfO2, stress-free", "the polar phase's mean static permittivity": {"r²SCAN+rVV10": -0.2, "r²SCAN": -0.2, "PBEsol": -0.3, "LDA": -0.2, "HSE06": -0.2, "methods_agree_on_the_sign": "too close to tell"}, "the polar phase's e33, in C/m²": {"r²SCAN+rVV10": 0.15, "r²SCAN": 0.12, "PBEsol": 0.14, "LDA": 0.14, "HSE06": 0.12, "methods_agree_on_the_sign": "yes"}, "the polar phase's d33 with its plane clamped, in pm/V": {"r²SCAN+rVV10": 0.31, "r²SCAN": 0.23, "PBEsol": 0.29, "LDA": 0.32, "HSE06": 0.19, "methods_agree_on_the_sign": "yes"}, "the tetragonal phase's mean static permittivity": {"r²SCAN+rVV10": -10.8, "PBEsol": -17.0, "LDA": 2.4, "HSE06": -28.0, "methods_agree_on_the_sign": "no"}, "the monoclinic phase's mean static permittivity": {"r²SCAN+rVV10": -0.3, "r²SCAN": -0.3, "PBEsol": -0.3, "LDA": -0.4, "HSE06": -0.3, "methods_agree_on_the_sign": "yes"}}, "r²SCAN+rVV10_structure_of_the_polar_phase": {"cell_A": [[10.446, 0.0, 0.0], [0.0, 10.031, 0.0], [0.0, 0.0, 10.109]], "fractional_positions": {"Mg": "0.9708 0.9708 0.9860", "Hf": "0.9830 0.9914 0.5026; 0.0148 0.7607 0.7531; 0.0149 0.7613 0.2492; 0.9841 0.4881 0.9982; 0.9824 0.4956 0.5042; 0.0150 0.2562 0.7493; 0.0104 0.2667 0.2670; 0.7686 0.9905 0.7510; 0.7723 0.9913 0.2452; 0.7347 0.7592 0.0016; 0.7333 0.7609 0.5000; 0.7661 0.4904 0.7518; 0.7660 0.4937 0.2488; 0.7375 0.2527 0.0017; 0.7323 0.2574 0.5004; 0.4825 0.9895 0.0011; 0.4823 0.9905 0.5007; 0.5167 0.7595 0.7499; 0.5162 0.7613 0.2518; 0.4894 0.4948 0.9983; 0.4835 0.4919 0.4984; 0.5186 0.2582 0.7488; 0.5180 0.2577 0.2500; 0.2624 0.9882 0.7547; 0.2625 0.9899 0.2520; 0.2300 0.7614 0.0017; 0.2324 0.7595 0.5007; 0.2658 0.4954 0.7472; 0.2665 0.4926 0.2457; 0.2516 0.2638 0.9891; 0.2355 0.2588 0.4997", "O": "0.8630 0.8482 0.8709; 0.8822 0.8539 0.6238; 0.8676 0.8575 0.3756; 0.8763 0.8441 0.1265; 0.9352 0.5858 0.8194; 0.8148 0.5906 0.5709; 0.9328 0.5902 0.3210; 0.8147 0.5840 0.0653; 0.8687 0.3511 0.8767; 0.8820 0.3552 0.6260; 0.8659 0.3575 0.3785; 0.8889 0.3533 0.1282; 0.9333 0.0879 0.8098; 0.8141 0.0885 0.5672; 0.9356 0.0914 0.3221; 0.8342 0.0941 0.0730; 0.6151 0.8952 0.8766; 0.6319 0.8955 0.6256; 0.6168 0.8960 0.3756; 0.6315 0.8978 0.1252; 0.6818 0.6585 0.8194; 0.5647 0.6618 0.5671; 0.6831 0.6611 0.3189; 0.5659 0.6620 0.0719; 0.6190 0.3938 0.8746; 0.6329 0.3953 0.6245; 0.6165 0.3952 0.3743; 0.6374 0.3923 0.1242; 0.6825 0.1584 0.8212; 0.5653 0.1602 0.5693; 0.6853 0.1609 0.3177; 0.5673 0.1577 0.0699; 0.3667 0.8548 0.8768; 0.3809 0.8556 0.6270; 0.3668 0.8547 0.3765; 0.3817 0.8556 0.1261; 0.4343 0.5907 0.8180; 0.3160 0.5901 0.5679; 0.4321 0.5888 0.3162; 0.3141 0.5851 0.0653; 0.3725 0.3592 0.8696; 0.3838 0.3549 0.6224; 0.3652 0.3555 0.3711; 0.3902 0.3568 0.1208; 0.4285 0.0942 0.8251; 0.3145 0.0903 0.5725; 0.4319 0.0903 0.3205; 0.3057 0.0908 0.0710; 0.1168 0.8915 0.8770; 0.1311 0.8964 0.6267; 0.1165 0.8949 0.3779; 0.1318 0.8933 0.1286; 0.1829 0.6603 0.8198; 0.0665 0.6619 0.5713; 0.1846 0.6600 0.3198; 0.0694 0.6504 0.0755; 0.1214 0.3948 0.8757; 0.1339 0.3951 0.6246; 0.1162 0.4003 0.3759; 0.1331 0.3601 0.1227; 0.1790 0.1578 0.8286; 0.0657 0.1636 0.5664; 0.1791 0.1605 0.3173"}}, "notes_on_the_results": {"doubts": ["In r²SCAN+rVV10, PBEsol and HSE06 the tetragonal cell has distorted with the cell's own period, and only 66 to 77% of the Hf and Zr that could have eight bonds keep them. That can halve its permittivity. The other methods are in a less distorted form.", "In r²SCAN+rVV10 the tetragonal cell would deform if it were wholly free, so its permittivity is only that of a held cell. The other methods weren't tested for that.", "The tetragonal phase's ions don't respond linearly to fields of ±1 MV/cm in r²SCAN+rVV10, so its linear values may hold only for much smaller ones."]}, "run_times": ["one phase's search with PET-MAD, and its r²SCAN+rVV10 relaxations in our DFT code, 3 runs (95 atoms): 520 to 894 s each on 4 vCPUs (AMD EPYC).", "one phase's search with PET-MAD, and its r²SCAN+rVV10 relaxations in our DFT code, 3 runs (95 atoms): 533 to 1,106 s each on 8 vCPUs (AMD EPYC).", "r²SCAN+rVV10 relaxations and responses to fields and strains, for 3 phases, in our DFT code (95 atoms): 4,878 s on 8 vCPUs (AMD EPYC).", "the phases relaxed again in r²SCAN, in our DFT code, with steps from PET-MAD (95 atoms): 196 s on 4 vCPUs (AMD EPYC).", "r²SCAN relaxations and responses to fields and strains, for 3 phases, in our DFT code (95 atoms): 2,804 s on 8 vCPUs (AMD EPYC).", "the phases relaxed again in PBEsol, in our DFT code, with steps from PET-MAD (95 atoms): 150 s on 4 vCPUs (AMD EPYC).", "PBEsol relaxations and responses to fields and strains, for 3 phases, in our DFT code (95 atoms): 2,161 s on 8 vCPUs (AMD EPYC).", "the phases relaxed again in LDA, in our DFT code, with steps from PET-MAD (95 atoms): 230 s on 4 vCPUs (AMD EPYC).", "LDA relaxations and responses to fields and strains, for 3 phases, in our DFT code (95 atoms): 1,976 s on 8 vCPUs (AMD EPYC).", "HSE06 relaxations and responses to fields and strains, for 3 phases, in our DFT code (95 atoms): 465 s on one H200."]}